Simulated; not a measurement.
{"formula": "HgBeS2", "space_group": "Cm", "property": "dielectric response", "method": {"name": "r²SCAN perturbation theory, at 0 K", "program": "dft", "known_error": "In our tests against measurements, in r²SCAN, electronic permittivities of main-group and closed-shell compounds were typically 4% too high (65 crystals), and static ones under 20 were 4% off (85, mostly measured at room temperature)."}, "notes": ["In our tests on crystals that have gaps under 1.5 eV and no Pb or Bi, the electronic permittivity was up to 40% off.", "The indices and the reflectance, at normal incidence, hold well below the gap and above the vibrations, and the polarisability is by Clausius and Mossotti's relation. A single permittivity is a mean over directions, and the single index and the reflectance follow from the mean electronic permittivity. The principal indices are listed lowest first, and the birefringence is their spread.", "Tensors have x along a and y in the plane of a and b, and a Born tensor is that of the atom at its site's listed position, with a row for each direction of the field. An element's sites are numbered in the structure's order.", "The listed frequencies are harmonic, at Γ and transverse, with each degenerate set given once. Stability away from Γ wasn't calculated.", "The static permittivity is for a cell that keeps its shape, so it leaves out any part from a piezoelectric strain.", "The values leave out spin–orbit coupling.", "The remaining notes are on the crystal's structure and ground state.", "The gap in r²SCAN is typically 20 to 30% too narrow, by our tests."], "caution": "Some of these results are doubtful; see the notes after them.", "values": {"static_permittivity": 14.4, "electronic_permittivity": 6.72, "ionic_permittivity": 7.72, "refractive_index": 2.59, "principal_refractive_indices": [2.526, 2.545, 2.701], "birefringence": 0.175, "reflectance_below_the_gap": 0.196, "electronic_polarisability_Å3_per_formula_unit": 12.1, "static_permittivity_tensor": [[14.0, 0, -0.9], [0, 17.6, 0], [-0.9, 0, 11.7]], "electronic_permittivity_tensor": [[6.39, 0, -0.1], [0, 6.48, 0], [-0.1, 0, 7.28]], "born_charges_e": [{"site": "Hg1", "mean": 2.48, "tensor": [[2.46, 0, 0.25], [0, 2.41, 0], [-0.23, 0, 2.55]]}, {"site": "Hg2", "mean": 2.5, "tensor": [[2.47, 0, -0.3], [0, 2.47, 0], [0.25, 0, 2.57]]}, {"site": "Be1", "mean": 1.87, "tensor": [[1.93, 0, -0.41], [0, 1.68, 0], [0.08, 0, 2.02]]}, {"site": "Be2", "mean": 1.85, "tensor": [[1.83, 0, 0.32], [0, 1.94, 0], [-0.34, 0, 1.78]]}, {"site": "S1", "mean": -2.09, "tensor": [[-1.99, 0, 0.01], [0, -2.18, 0], [-0.17, 0, -2.11]]}, {"site": "S2", "mean": -2.29, "tensor": [[-2.11, 0, 0.12], [0, -2.08, 0], [0.31, 0, -2.68]]}, {"site": "S3", "mean": -2.26, "tensor": [[-2.41, 0, 0.17], [0, -2.15, 0], [0.18, 0, -2.23]]}, {"site": "S4", "mean": -2.06, "tensor": [[-2.19, 0, -0.17], [0, -2.09, 0], [-0.08, 0, -1.89]]}], "infrared_active_frequencies_cm-1": [21, 45, 63, 63, 106, 159, 175, 229, 231, 243, 262, 272, 307, 319, 341, 398, 441, 497, 511, 537, 547], "permittivity_that_each_adds": [0.05, 0.31, 0.24, 2.68, 1.4, 0.0, 0.8, 0.35, 0.02, 0.01, 0.15, 0.1, 0.06, 0.01, 0.03, 0.19, 0.43, 0.25, 0.21, 0.24, 0.21], "other_optical_frequencies_cm-1": [], "highest_polar_longitudinal_frequency_cm-1": 591}, "structure": {"cell": {"a": 12.43, "b": 3.705, "c": 6.781, "beta": 98.11}, "sites": [["Hg", "2a", 0, 0, 0], ["Hg", "2a", 0.2387, 0, 0.713], ["Be", "2a", 0.4894, 0, 0.4629], ["Be", "2a", 0.7501, 0, 0.2336], ["S", "2a", 0.2088, 0, 0.075], ["S", "2a", 0.4451, 0, 0.7473], ["S", "2a", 0.66, 0, 0.4761], ["S", "2a", 0.9224, 0, 0.3217]], "relaxed_in": "r²SCAN", "starting_structure": "a calculated one from the Alexandria database"}, "ground_state": {"method": "r²SCAN", "program": "dft", "energy_above_hull_meV_per_atom": 78, "magnetic_order": "none"}, "notes_on_the_results": {"notes": ["The k-mesh may be coarse for the vibrations. It wasn't refined further, since a small error in their forces would change the static permittivity by under 4%.", "The least direct gap is only 1.49 eV in r²SCAN, whose gaps are usually too narrow, so the electronic permittivity and the figures that grow with it may be too large. In our tests r²SCAN's ε∞ was 7% above measurement in GaAs, but 29% in Cu₂O, whose band edge has d states.", "Of the 7.72 that the ions add to the mean permittivity, 2.68 comes from the vibration at 63 cm⁻¹ (kinetic energy 61% S, 23% Hg and 15% Be), 1.40 from that at 106 cm⁻¹ (60% S, 27% Hg and 13% Be) and 0.80 from that at 175 cm⁻¹ (67% S and 25% Hg). The lowest vibration that adds 0.1 or more is at 45 cm⁻¹ (87% Hg and 11% S), and adds 0.31. The polar vibrations' mean frequency, weighted by what each adds and taken over inverse squares, is 86 cm⁻¹. That leaves out those under 45 cm⁻¹, which together add only 0.05.", "The lowest optical vibration's kinetic energy is 95% Hg, and the highest one's 87% Be and 13% S."]}, "run_times": {"this_property": ["r²SCAN DFPT Γ-point phonons, permittivity and Born charges with their ground state (8 atoms, 162 k-points, further k-points of its own for the field's response): 2.8 min on 16 vCPUs (Intel Xeon)."]}}